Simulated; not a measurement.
{"material": "La on AlAs(001)", "family": "semiconductors under one contact", "design": {"semiconductor": "AlAs", "face": "(001)", "contact": "La"}, "name": "La on AlAs(001)", "semiconductor": "AlAs", "semiconductor_face": "(001)", "contact": "La", "contact_structure": "fcc", "contact_space_group": "Fm-3m", "spin": "none, so any magnetic order is left out", "terminating_element": null, "segregated_element": null, "method": "Periodic cells of alternating semiconductor and contact, each with two interfaces and its own orientation of the contact, which takes the strain. The learned potential PET-MAD chose each cell's endings and arrangement. Our DFT code then relaxed all but the semiconductor's middle in r²SCAN (PAW, 480 eV). A barrier joins r²SCAN's Fermi level to the bulk's HSE06 band edges through the electrostatic potential in that middle, with spin–orbit coupling in the valence edge. It and the interface energy are means of the cell's two interfaces. The interface energy is against the bulk semiconductor and the strained contact, whose strain energy is the learned potential's, at the chemical potentials given, which are in the middle of any range that is left free, and against the pure element for any added atoms. That with no reservoir has each cell at the potentials that favour it least, of those that the two crystals allow. A relaxation has settled once its forces are under 0.12 eV/Å and the next step promises under 0.03 eV, or once they are under 0.35 eV/Å and two steps have gained under 0.03 eV.", "check_against_measurements": {"summary": "The calculated electron barriers were compared with 84 published values, for cleanly laid metals and a few silicides on 16 semiconductors, and their difference between two semiconductors under one contact was 0.42 eV off (root mean square), or 0.38 eV without two partly finished cases. Diamond, SiC, GaN and ZnO were then set aside, as their barriers had been 0.6 to 1.2 eV off in separate checks of changing the contact, and on the other eleven it was 0.30 eV off, against 0.58 eV for predicting none, with barriers that were 0.16 eV too low on average, and nearly 0.4 eV on ZnS, ZnTe and CdTe. The difference between two contacts on one III–V crystal was worse than predicting none, and so was that between two nitrides or other such compounds on Si or Ge. On Ge, counting a later comparison, six of the seven contacts that were calculated under 0.35 eV measure 0.49 to 0.60. The ordered alloys, InAs, GaSb, AlSb, AlP, BP, BAs, BeTe, CdSe, the polar faces of CdS, compound contacts on any of these but Si and Ge, hole barriers, interface energies and the effect of changing the face are unchecked.", "properties": {"electron barrier": {"bar": "missed, with an error in a change of 0.42 eV, against a bar of 0.40 and 1.50 for predicting no change, once two partly finished cases are counted", "least_change_taken_as_resolved": "0.45 eV"}}, "failed": {"a barrier's change between two contacts on one III–V crystal": "an error in a change of 0.22 eV, against a bar of 0.40 and 0.17 for predicting no change", "a barrier's change between two nitrides or other such compounds on Si or Ge": "an error in a change of 0.36 eV, against a bar of 0.40 and 0.26 for predicting no change"}}, "notes": ["arsenic's chemical potential is against its layers as r²SCAN relaxed them, which lie much further apart than in grey arsenic", "every interface is clean and at 0 K; the search lets the outer 3 to 4 Å of each crystal mix, which for a reactive metal can take up most or all of the contact, as that may be only 11 Å thick", "the search is short and can miss the lowest arrangement, and the barriers have no image lowering or band bending", "the k-mesh is shifted to leave out the zone's centre, so states at a band's very edge aren't sampled; a negative barrier means that the Fermi level lies in the band, and its size is rough", "VASP supplied the band edges' small steps from the k-mesh to the true extrema, and the spin–orbit shift"], "caution": "Some of these results are doubtful; see the notes after them.", "electron_barrier_eV": 0.25, "hole_barrier_eV": 1.75, "hse06_band_gap_eV": 1.99, "interface_energy_J_per_m2": -2.38, "interface_energy_with_no_reservoir_J_per_m2": -1.87, "values_are": "means over the cells", "cells_without_a_result": 0, "barrier_standard_error_eV": 0.14, "barrier_standard_error_is": "from these cells' scatter", "chemical_potentials_against_the_elements_eV": {"Al": -0.63, "As": -0.63, "La": 0.0}, "cells": [{"contact_face": "(100)", "contact_strains_percent": [-3.9, -3.9], "area_angstrom2": 64.4, "formula": "Al32As39La22", "electron_barrier_eV": 0.1, "hole_barrier_eV": 1.89, "interface_energy_J_per_m2": -2.35, "k_mesh": [4, 4, 1], "largest_force_eV_per_angstrom": 0.067, "relaxation_settled": true, "thickest_mixed_layer_angstrom": 5.9, "contact_atoms": 22, "contact_atoms_over_3.6_angstrom_from_the_semiconductors": 0, "structure_from_the_learned_potential": {"lattice_angstrom": [[8.028, 0.0, 0.0], [0.0, 8.028, 0.0], [-3.718, -0.891, 36.425]], "species": ["La", "La", "La", "As", "La", "La", "As", "La", "As", "As", "La", "As", "La", "La", "Al", "Al", "Al", "Al", "As", "As", "As", "As", "Al", "Al", "Al", "Al", "As", "As", "As", "As", "Al", "Al", "Al", "Al", "As", "As", "As", "As", "Al", "Al", "Al", "Al", "As", "As", "As", "As", "Al", "Al", "Al", "Al", "As", "As", "As", "As", "Al", "Al", "Al", "Al", "As", "As", "As", "As", "Al", "Al", "Al", "Al", "As", "As", "As", "As", "Al", "Al", "Al", "Al", "As", "As", "As", "As", "La", "La", "La", "La", "La", "La", "La", "La", "As", "As", "La", "La", "La", "La", "La"], "cartesian_positions_angstrom": [[3.804, 5.734, -15.906], [4.927, 2.478, -15.603], [2.128, 1.255, -15.185], [6.653, 4.831, -16.528], [6.748, 7.639, -14.833], [-0.02, 4.016, -14.093], [1.604, 6.542, -14.037], [3.872, 4.198, -12.544], [6.12, 2.015, -12.547], [1.77, 2.194, -12.229], [3.891, 8.006, -12.296], [6.266, 5.95, -12.249], [0.086, 8.0, -11.17], [-0.054, 3.999, -10.646], [5.359, 2.022, -10.072], [2.729, 2.079, -9.909], [2.51, 5.982, -10.056], [5.23, 5.988, -9.933], [6.022, 0.004, -8.684], [5.933, 3.988, -8.528], [2.038, 0.03, -8.626], [2.052, 4.024, -8.483], [4.036, 0.011, -7.156], [8.034, 0.006, -7.165], [8.01, 4.004, -7.081], [4.0, 4.009, -7.001], [4.019, 6.057, -5.693], [4.018, 1.974, -5.679], [8.024, 6.038, -5.726], [8.02, 1.987, -5.712], [6.021, 2.007, -4.257], [6.021, 6.021, -4.257], [2.007, 2.007, -4.257], [2.007, 6.021, -4.257], [6.021, 4.014, -2.838], [6.021, 0.0, -2.838], [2.007, 4.014, -2.838], [2.007, 0.0, -2.838], [0.0, 0.0, -1.419], [0.0, 4.014, -1.419], [4.014, 0.0, -1.419], [4.014, 4.014, -1.419], [0.0, 2.007, 0.0], [0.0, 6.021, 0.0], [4.014, 2.007, 0.0], [4.014, 6.021, 0.0], [2.007, 6.021, 1.419], [2.007, 2.007, 1.419], [6.021, 6.021, 1.419], [6.021, 2.007, 1.419], [2.007, 0.0, 2.838], [2.007, 4.014, 2.838], [6.021, 0.0, 2.838], [6.021, 4.014, 2.838], [4.014, 4.014, 4.257], [4.014, 0.0, 4.257], [8.028, 4.014, 4.257], [8.028, 0.0, 4.257], [4.013, 6.021, 5.7], [4.014, 2.006, 5.702], [8.029, 6.021, 5.706], [8.028, 2.006, 5.705], [6.018, 6.02, 7.092], [6.019, 2.009, 7.093], [2.011, 6.02, 7.095], [2.009, 2.009, 7.095], [6.018, 8.028, 8.542], [6.016, 4.016, 8.537], [2.013, 4.015, 8.543], [2.014, 8.029, 8.544], [8.024, 4.014, 9.925], [4.02, 4.005, 9.946], [8.03, -0.005, 9.924], [4.016, 8.032, 9.944], [8.031, 6.019, 11.484], [4.015, 2.003, 11.522], [8.037, 1.998, 11.474], [4.015, 6.02, 11.518], [2.005, 4.037, 12.577], [6.033, 4.022, 12.617], [2.009, -0.018, 12.616], [6.025, -0.035, 12.599], [3.986, 6.146, 15.252], [-0.097, 1.988, 14.679], [7.927, 5.913, 15.304], [4.214, 2.212, 14.778], [2.102, 8.372, 15.767], [6.002, 8.184, 16.25], [3.97, 1.204, 18.477], [0.403, 7.542, 18.058], [5.09, 5.725, 18.823], [1.891, 3.359, 17.173], [6.553, 3.053, 17.567]]}, "structure_relaxed_in_r2scan": {"lattice_angstrom": [[8.028, 0.0, 0.0], [0.0, 8.028, 0.0], [-3.78, -1.036, 36.614]], "species": ["La", "La", "La", "As", "La", "La", "As", "La", "As", "As", "La", "As", "La", "La", "Al", "Al", "Al", "Al", "As", "As", "As", "As", "Al", "Al", "Al", "Al", "As", "As", "As", "As", "Al", "Al", "Al", "Al", "As", "As", "As", "As", "Al", "Al", "Al", "Al", "As", "As", "As", "As", "Al", "Al", "Al", "Al", "As", "As", "As", "As", "Al", "Al", "Al", "Al", "As", "As", "As", "As", "Al", "Al", "Al", "Al", "As", "As", "As", "As", "Al", "Al", "Al", "Al", "As", "As", "As", "As", "La", "La", "La", "La", "La", "La", "La", "La", "As", "As", "La", "La", "La", "La", "La"], "cartesian_positions_angstrom": [[3.629, 5.707, -15.991], [5.05, 2.44, -15.578], [2.233, 1.362, -15.294], [6.598, 4.921, -16.526], [6.649, 7.681, -14.839], [-0.026, 4.024, -14.103], [1.476, 6.649, -14.114], [3.858, 4.21, -12.693], [6.122, 2.018, -12.49], [1.78, 2.19, -12.195], [3.862, 7.975, -12.472], [6.243, 5.933, -12.199], [0.106, 7.977, -11.222], [-0.075, 3.975, -10.654], [5.342, 1.989, -10.048], [2.735, 2.043, -9.908], [2.526, 5.992, -10.032], [5.2, 6.002, -9.928], [6.041, -0.007, -8.648], [5.943, 4.002, -8.519], [2.015, 0.008, -8.604], [2.032, 4.014, -8.482], [4.028, -0.002, -7.174], [8.034, 0.008, -7.15], [8.007, 4.009, -7.072], [3.991, 4.002, -7.026], [4.017, 6.048, -5.686], [4.019, 1.968, -5.675], [8.025, 6.038, -5.696], [8.022, 1.992, -5.686], [6.021, 2.007, -4.257], [6.021, 6.021, -4.257], [2.007, 2.007, -4.257], [2.007, 6.021, -4.257], [6.021, 4.014, -2.838], [6.021, 0.0, -2.838], [2.007, 4.014, -2.838], [2.007, 0.0, -2.838], [0.0, 0.0, -1.419], [0.0, 4.014, -1.419], [4.014, 0.0, -1.419], [4.014, 4.014, -1.419], [0.0, 2.007, 0.0], [0.0, 6.021, 0.0], [4.014, 2.007, 0.0], [4.014, 6.021, 0.0], [2.007, 6.021, 1.419], [2.007, 2.007, 1.419], [6.021, 6.021, 1.419], [6.021, 2.007, 1.419], [2.007, 0.0, 2.838], [2.007, 4.014, 2.838], [6.021, 0.0, 2.838], [6.021, 4.014, 2.838], [4.014, 4.014, 4.257], [4.014, 0.0, 4.257], [8.028, 4.014, 4.257], [8.028, 0.0, 4.257], [4.017, 6.021, 5.684], [4.018, 2.007, 5.683], [8.024, 6.021, 5.686], [8.025, 2.007, 5.681], [6.019, 6.024, 7.114], [6.023, 2.009, 7.109], [2.009, 6.022, 7.101], [2.008, 2.008, 7.096], [6.025, 8.034, 8.543], [6.02, 4.015, 8.542], [2.003, 4.012, 8.527], [2.01, 8.032, 8.524], [8.033, 3.997, 9.962], [4.005, 3.991, 9.955], [8.043, -0.0, 9.957], [4.007, 8.039, 9.956], [8.044, 6.035, 11.485], [4.011, 1.988, 11.52], [8.038, 1.979, 11.495], [4.002, 6.032, 11.471], [2.009, 4.056, 12.655], [6.023, 4.054, 12.641], [2.023, -0.048, 12.828], [6.016, -0.078, 12.756], [4.023, 6.097, 15.404], [-0.118, 2.054, 14.676], [7.974, 5.889, 15.279], [4.171, 2.219, 14.832], [2.081, 8.414, 15.972], [6.006, 8.241, 16.298], [4.005, 1.098, 18.65], [0.282, 7.498, 18.181], [5.016, 5.689, 19.04], [1.925, 3.368, 17.31], [6.628, 3.117, 17.583]]}}, {"contact_face": "(110)", "contact_strains_percent": [1.9, -3.9], "area_angstrom2": 96.7, "formula": "Al48As57La31", "electron_barrier_eV": 0.39, "hole_barrier_eV": 1.61, "interface_energy_J_per_m2": -2.4, "rough_electron_barriers_at_the_semiconductors_upper_and_lower_faces_from_the_field_in_its_middle_eV": [0.57, 0.2], "k_mesh": [4, 4, 1], "largest_force_eV_per_angstrom": 0.107, "relaxation_settled": true, "thickest_mixed_layer_angstrom": 5.0, "contact_atoms": 31, "contact_atoms_over_3.6_angstrom_from_the_semiconductors": 0, "structure_from_the_learned_potential": {"lattice_angstrom": [[4.014, 8.028, 0.0], [-8.028, 8.028, 0.0], [2.944, -2.542, 35.674]], "species": ["As", "As", "As", "La", "La", "As", "As", "La", "As", "As", "La", "La", "La", "La", "La", "Al", "Al", "Al", "Al", "Al", "Al", "As", "As", "As", "As", "As", "As", "Al", "Al", "Al", "Al", "Al", "Al", "As", "As", "As", "As", "As", "As", "Al", "Al", "Al", "Al", "Al", "Al", "As", "As", "As", "As", "As", "As", "Al", "Al", "Al", "Al", "Al", "Al", "As", "As", "As", "As", "As", "As", "Al", "Al", "Al", "Al", "Al", "Al", "As", "As", "As", "As", "As", "As", "Al", "Al", "Al", "Al", "Al", "Al", "As", "As", "As", "As", "As", "As", "Al", "Al", "Al", "Al", "Al", "Al", "As", "As", "As", "As", "As", "As", "Al", "Al", "Al", "La", "Al", "Al", "Al", "As", "As", "As", "La", "La", "La", "La", "As", "La", "La", "As", "As", "La", "As", "As", "La", "La", "La", "La", "La", "La", "La", "La", "La", "La", "La", "La", "La", "La", "La"], "cartesian_positions_angstrom": [[0.218, 8.231, -15.434], [-5.018, 10.851, -15.893], [-4.066, 5.384, -14.572], [-3.054, 12.874, -14.16], [1.492, 2.507, -13.437], [-6.535, 7.684, -13.547], [-2.178, 10.179, -12.404], [0.03, 7.835, -12.512], [2.312, 9.854, -12.418], [2.256, 5.529, -12.846], [-3.875, 4.057, -11.814], [-4.003, 7.785, -12.209], [-3.971, 12.061, -10.776], [-4.142, 15.717, -11.025], [-0.069, 4.019, -11.153], [-6.016, 9.884, -10.232], [-5.437, 6.034, -9.972], [-1.358, 9.878, -9.996], [-2.072, 6.184, -10.104], [1.385, 9.858, -9.969], [1.181, 6.286, -9.738], [-6.025, 8.007, -8.569], [-6.081, 12.022, -8.642], [-1.891, 11.96, -8.592], [-2.033, 8.056, -8.512], [-2.05, 3.992, -8.709], [2.054, 8.116, -8.371], [-4.042, 8.075, -7.105], [-4.021, 12.031, -7.174], [-0.04, 3.98, -7.176], [-7.945, 8.023, -7.02], [-0.042, 8.034, -7.039], [0.058, 12.041, -7.096], [0.004, 2.028, -5.688], [-0.01, 5.978, -5.716], [0.004, 10.05, -5.667], [-4.009, 6.042, -5.714], [-4.023, 10.068, -5.706], [-4.009, 14.004, -5.711], [-2.007, 14.048, -4.257], [-6.021, 10.034, -4.257], [2.007, 6.021, -4.257], [-2.007, 2.007, -4.257], [-2.007, 6.021, -4.257], [-2.007, 10.034, -4.257], [-6.021, 8.028, -2.838], [2.007, 4.014, -2.838], [2.007, 8.028, -2.838], [-2.007, 4.014, -2.838], [-2.007, 8.028, -2.838], [-2.007, 12.041, -2.838], [-4.014, 4.014, -1.419], [-4.014, 8.028, -1.419], [-4.014, 12.041, -1.419], [0.0, 0.0, -1.419], [0.0, 4.014, -1.419], [0.0, 8.028, -1.419], [-4.014, 6.021, 0.0], [-4.014, 10.034, 0.0], [-4.014, 14.048, 0.0], [0.0, 2.007, 0.0], [0.0, 6.021, 0.0], [0.0, 10.034, 0.0], [2.007, 10.034, 1.419], [-2.007, 6.021, 1.419], [-2.007, 10.034, 1.419], [-6.021, 6.021, 1.419], [-6.021, 10.034, 1.419], [2.007, 6.021, 1.419], [-2.007, 4.014, 2.838], [-2.007, 8.028, 2.838], [-2.007, 12.041, 2.838], [-6.021, 8.028, 2.838], [2.007, 4.014, 2.838], [2.007, 8.028, 2.838], [0.0, 0.0, 4.257], [0.0, 4.014, 4.257], [0.0, 8.028, 4.257], [-4.014, 4.014, 4.257], [-4.014, 8.028, 4.257], [-4.014, 12.041, 4.257], [-0.066, 2.022, 5.669], [-0.003, 6.044, 5.716], [0.001, 10.041, 5.73], [-3.975, 5.985, 5.718], [-3.981, 10.03, 5.674], [-3.996, 14.04, 5.658], [-6.036, 10.11, 6.954], [-2.004, 13.89, 7.066], [2.049, 6.138, 7.075], [-2.011, 10.062, 7.146], [-1.985, 5.943, 7.19], [1.991, 10.062, 7.193], [-6.074, 7.978, 8.32], [1.874, 4.106, 8.404], [-2.002, 8.027, 8.563], [-2.295, 11.998, 8.664], [2.307, 8.07, 8.635], [-1.888, 3.978, 8.761], [-0.122, 11.942, 9.698], [-4.172, 8.215, 9.74], [0.165, 7.848, 9.723], [0.506, 1.98, 10.069], [-4.666, 12.523, 10.291], [-2.792, 14.847, 10.565], [0.557, 5.215, 10.607], [-4.332, 6.123, 11.142], [0.012, 9.888, 11.376], [-4.505, 10.026, 11.434], [-1.983, 3.978, 12.121], [2.472, 7.384, 11.998], [-2.24, 12.046, 12.336], [-2.045, 7.894, 12.089], [-0.251, 1.735, 13.122], [-5.668, 7.779, 13.661], [1.846, 3.864, 13.257], [0.048, 6.32, 13.565], [-3.983, 4.538, 14.232], [0.182, 9.548, 14.543], [-3.872, 13.718, 14.522], [-2.796, 8.592, 15.061], [-1.867, 5.796, 15.755], [-4.251, 11.047, 15.989], [1.504, 6.429, 16.181], [-1.423, 12.86, 16.728], [0.108, 1.978, 16.043], [-1.017, 9.662, 17.463], [-3.843, 14.683, 17.567], [1.901, 9.941, 18.272], [-4.521, 8.227, 17.752], [1.001, 3.87, 19.115], [-1.955, 13.364, 20.554], [0.615, 0.473, 20.527], [-2.291, 5.295, 19.451], [-3.84, 10.825, 19.914], [0.774, 7.362, 20.13]]}, "structure_relaxed_in_r2scan": {"lattice_angstrom": [[4.014, 8.028, 0.0], [-8.028, 8.028, 0.0], [3.342, -2.103, 35.843]], "species": ["As", "As", "As", "La", "La", "As", "As", "La", "As", "As", "La", "La", "La", "La", "La", "Al", "Al", "Al", "Al", "Al", "Al", "As", "As", "As", "As", "As", "As", "Al", "Al", "Al", "Al", "Al", "Al", "As", "As", "As", "As", "As", "As", "Al", "Al", "Al", "Al", "Al", "Al", "As", "As", "As", "As", "As", "As", "Al", "Al", "Al", "Al", "Al", "Al", "As", "As", "As", "As", "As", "As", "Al", "Al", "Al", "Al", "Al", "Al", "As", "As", "As", "As", "As", "As", "Al", "Al", "Al", "Al", "Al", "Al", "As", "As", "As", "As", "As", "As", "Al", "Al", "Al", "Al", "Al", "Al", "As", "As", "As", "As", "As", "As", "Al", "Al", "Al", "La", "Al", "Al", "Al", "As", "As", "As", "La", "La", "La", "La", "As", "La", "La", "As", "As", "La", "As", "As", "La", "La", "La", "La", "La", "La", "La", "La", "La", "La", "La", "La", "La", "La", "La"], "cartesian_positions_angstrom": [[0.194, 8.043, -15.452], [-5.026, 10.75, -15.847], [-3.713, 5.638, -14.678], [-2.945, 12.803, -14.343], [1.494, 2.441, -13.351], [-6.475, 7.587, -13.593], [-2.086, 10.145, -12.344], [0.082, 7.675, -12.462], [2.252, 9.848, -12.357], [2.372, 5.498, -13.011], [-3.822, 4.116, -12.059], [-4.001, 7.771, -12.084], [-4.018, 12.079, -10.814], [-4.085, 15.656, -11.051], [-0.025, 4.036, -11.121], [-6.022, 9.867, -10.228], [-5.392, 5.943, -9.91], [-1.316, 9.945, -9.94], [-2.089, 6.114, -9.996], [1.398, 9.971, -9.924], [1.291, 6.248, -9.671], [-6.015, 7.975, -8.565], [-6.08, 11.994, -8.598], [-1.941, 11.954, -8.532], [-2.025, 8.069, -8.518], [-2.018, 4.005, -8.589], [2.053, 8.159, -8.388], [-4.036, 8.071, -7.12], [-4.039, 12.026, -7.143], [-0.016, 3.983, -7.125], [-7.948, 8.028, -7.041], [-0.025, 8.016, -7.07], [0.038, 12.044, -7.077], [0.011, 2.013, -5.664], [-0.002, 5.993, -5.69], [-0.001, 10.036, -5.663], [-4.012, 6.047, -5.697], [-4.026, 10.054, -5.686], [-4.014, 14.017, -5.697], [-2.007, 14.048, -4.257], [-6.021, 10.034, -4.257], [2.007, 6.021, -4.257], [-2.007, 2.007, -4.257], [-2.007, 6.021, -4.257], [-2.007, 10.034, -4.257], [-6.021, 8.028, -2.838], [2.007, 4.014, -2.838], [2.007, 8.028, -2.838], [-2.007, 4.014, -2.838], [-2.007, 8.028, -2.838], [-2.007, 12.041, -2.838], [-4.014, 4.014, -1.419], [-4.014, 8.028, -1.419], [-4.014, 12.041, -1.419], [0.0, 0.0, -1.419], [0.0, 4.014, -1.419], [0.0, 8.028, -1.419], [-4.014, 6.021, 0.0], [-4.014, 10.034, 0.0], [-4.014, 14.048, 0.0], [0.0, 2.007, 0.0], [0.0, 6.021, 0.0], [0.0, 10.034, 0.0], [2.007, 10.034, 1.419], [-2.007, 6.021, 1.419], [-2.007, 10.034, 1.419], [-6.021, 6.021, 1.419], [-6.021, 10.034, 1.419], [2.007, 6.021, 1.419], [-2.007, 4.014, 2.838], [-2.007, 8.028, 2.838], [-2.007, 12.041, 2.838], [-6.021, 8.028, 2.838], [2.007, 4.014, 2.838], [2.007, 8.028, 2.838], [0.0, 0.0, 4.257], [0.0, 4.014, 4.257], [0.0, 8.028, 4.257], [-4.014, 4.014, 4.257], [-4.014, 8.028, 4.257], [-4.014, 12.041, 4.257], [-0.051, 2.022, 5.656], [-0.001, 6.042, 5.7], [0.009, 10.035, 5.69], [-3.99, 5.995, 5.702], [-3.967, 10.03, 5.648], [-4.001, 14.041, 5.66], [-6.013, 10.138, 6.954], [-2.003, 13.933, 7.089], [2.036, 6.099, 7.096], [-1.991, 10.074, 7.125], [-1.995, 5.949, 7.174], [1.985, 10.06, 7.17], [-6.122, 8.046, 8.311], [1.83, 4.077, 8.418], [-2.017, 8.042, 8.522], [-2.277, 12.0, 8.621], [2.286, 8.063, 8.598], [-1.86, 3.982, 8.699], [-0.082, 11.886, 9.594], [-4.197, 8.281, 9.699], [0.144, 7.864, 9.709], [0.422, 2.078, 10.147], [-4.822, 12.61, 10.363], [-2.759, 14.907, 10.572], [0.47, 5.374, 10.899], [-4.311, 6.203, 11.078], [0.1, 9.891, 11.272], [-4.555, 10.077, 11.412], [-2.16, 4.159, 12.097], [2.534, 7.486, 11.922], [-2.172, 12.014, 12.065], [-2.034, 7.98, 12.036], [-0.526, 1.882, 13.434], [-5.483, 7.539, 13.774], [1.808, 3.821, 13.341], [0.101, 6.326, 13.411], [-4.233, 4.536, 14.419], [0.328, 9.594, 14.477], [-3.877, 13.743, 14.086], [-2.592, 8.44, 15.065], [-1.674, 5.565, 15.676], [-3.622, 11.166, 15.762], [1.934, 6.742, 15.922], [-0.696, 12.312, 17.415], [0.478, 1.748, 16.28], [-0.5, 9.179, 17.404], [-3.491, 14.553, 17.445], [2.542, 10.203, 18.558], [-4.183, 8.199, 17.768], [1.636, 4.252, 18.672], [-1.584, 13.911, 20.81], [0.935, 0.779, 20.624], [-1.886, 5.642, 19.516], [-3.456, 11.08, 20.02], [1.0, 7.356, 20.448]]}}], "notes_on_the_results": {"notes": ["in cells 1 and 2 the two interfaces together are rich in the semiconductor's anions, as the search could choose among a face's endings and add atoms; a real contact with fewer to draw on could have another barrier", "in cells 1 and 2 none of the contact's atoms is clear of the semiconductor's, so the Fermi level is the reacted layer's, which needn't be a metal", "in all of its cells the two crystals have mixed, so the interface isn't abrupt: the barrier there is that of the mixed layer found, and not of the contact's own crystal and face, and the interface energy includes the heat of that reaction, as far as this thin cell and short search let it go", "the search could add or remove atoms at the chemical potentials given, as if from a reservoir, and the interface energy includes what that gained; had the two crystals been their only source, with pure elements left over, the same cells would give −1.87 J/m², or less if those elements reacted in turn", "in cells 1 and 2 the thin contact has sheared, changed its structure or lost its order, as most atoms in its middle have left its crystal's sites, and the interface energy includes what that gained"]}, "run_times": ["structure search with the learned potential PET-MAD, 2 runs (93 to 136 atoms): 391 to 624 s each on 16 vCPUs (AMD EPYC).", "r²SCAN relaxation in our DFT code, 2 runs (93 to 136 atoms): 135 to 800 s each on 16 vCPUs (AMD EPYC).", "r²SCAN single point in our DFT code (93 atoms): 460 s on 16 vCPUs (AMD EPYC).", "r²SCAN single point in our DFT code (136 atoms): 259 s on 16 vCPUs (AMD EPYC)."]}